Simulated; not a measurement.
{"formula": "Na2UGeTe4", "space_group": "P2/m", "property": "Bader charges", "method": {"name": "r²SCAN+rVV10, with Bader's analysis of the density", "program": "our DFT code", "known_error": "In our tests on over 100 crystals, our DFT code's and VASP's mean charges of an element differed by 0.01 e in the median, and by about 0.3 e at most, in perchlorates, where our DFT code's match a calculation with all the electrons."}, "notes": ["Sites are numbered by element in the order of the structure's list, and are given only where an element's atoms differ by 0.05 e or more.", "A Bader charge is not an oxidation state: in a salt it's usually smaller, and in an alloy it also counts how the atoms share the space.", "Our own script averages the atoms' charges, and gives any maximum of the density on a bond between two like atoms of a non-metal or metalloid to those atoms.", "The values leave out spin–orbit coupling.", "The remaining notes are on the crystal's structure and ground state.", "A partly filled 5f shell has several states in r²SCAN, and a calculation can end in one that is up to 0.1 eV per atom above the lowest, with another gap and another ranking of the magnetic orders.", "The ground state's moments on uranium are the spins alone, without the orbital moments that spin–orbit coupling brings. The real moments on uranium, and their order, may be quite different, or they may vanish.", "Spin–orbit coupling, which is left out, splits the 5f bands of uranium, and may change the band gap markedly.", "r²SCAN+rVV10 can choose the wrong magnetic order, or give one to a crystal that really has none."], "caution": "The crystal's structure or ground state is in some doubt; see the notes after the results.", "structure": {"cell": {"a": 7.631, "b": 4.417, "c": 7.684, "beta": 108.86}, "sites": [["Na", "1a", 0, 0, 0], ["Na", "1e", 0.5, 0.5, 0], ["U", "1f", 0, 0.5, 0.5], ["Ge", "1g", 0.5, 0, 0.5], ["Te", "2m", 0.2499, 0, 0.7328], ["Te", "2n", 0.2586, 0.5, 0.275]], "relaxed_in": "r²SCAN+rVV10", "starting_structure": "a calculated one from the Alexandria database"}, "values": {"mean_charges_e": {"Na": 0.85, "U": 1.77, "Ge": 0.55, "Te": -1.0}, "charges_of_unlike_sites_e": {"Te1": -1.06, "Te2": -0.94}, "mean_basin_volumes_Å3": {"Na": 10.2, "U": 22.8, "Ge": 20.4, "Te": 45.4}}, "ground_state": {"method": "r²SCAN+rVV10", "program": "our DFT code", "energy_above_hull_meV_per_atom": 37, "magnetic_order": "ferromagnetic"}, "notes_on_the_results": {"notes": ["The remaining notes are on the crystal's structure and ground state.", "In r²SCAN+rVV10, a gap as narrow as this crystal's is often half the real one, or less."]}, "run_times": {"this_property": ["Our DFT code, r²SCAN+rVV10 single point with Bader charges (8 atoms, 144 k-points, spin-polarised): 36 s on 16 vCPUs (AMD EPYC)."]}}